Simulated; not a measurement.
{"formula": "Sr5Mn2N6", "space_group": "C2/c", "property": "band gap", "method": {"name": "HSE06, without phonons or spin–orbit coupling", "program": "dft", "known_error": "In our tests on 44 magnetic insulators of 3d metals, HSE06 missed the measured gap, mostly an edge of absorption, by 0.7 eV on average, and was usually too wide."}, "notes": ["HSE06 can hold up moments and open a false gap in a compound that is really a metal, as many with one d electron or a mixed valence are.", "Coordinates of k are in the reciprocal axes of the conventional cell.", "The remaining notes are on the crystal's structure and ground state.", "r²SCAN can choose the wrong magnetic order, or give one to a crystal that really has none."], "caution": "The crystal's structure or ground state is in some doubt; see the notes after the results.", "values": {"band_gap_eV": 1.51, "gap_type": "indirect", "valence_top_at": "zone-boundary point k = (0.5, 0.5, −0.5)", "conduction_bottom_at": "zone-boundary point k = (1, 0, 0)", "least_direct_gap_eV": 1.59, "least_direct_gap_at": "zone-boundary point k = (1, 0, 0)"}, "structure": {"cell": {"a": 10.217, "b": 6.693, "c": 13.211, "beta": 101.85}, "sites": [["Sr", "4e", 0, 0.1236, 0.25], ["Sr", "8f", 0.0636, 0.2358, 0.9972], ["Sr", "8f", 0.1587, 0.4052, 0.7163], ["Mn", "8f", 0.2281, 0.3878, 0.4332], ["N", "8f", 0.062, 0.4546, 0.374], ["N", "8f", 0.1494, 0.0434, 0.6424], ["N", "8f", 0.2182, 0.0619, 0.4335]], "relaxed_in": "r²SCAN", "starting_structure": "a calculated one from the Materials Project"}, "ground_state": {"method": "r²SCAN", "program": "dft", "energy_above_hull_meV_per_atom": 50, "band_gap_eV": 0.43, "magnetic_order": "antiferromagnetic"}, "notes_on_the_results": {"notes": ["The remaining notes are on the crystal's structure and ground state.", "Against the structure on which the magnetic orders were first compared, the lowest one's relaxation strains the crystal by up to 2.5% and shifts atoms by up to 0.14 Å."]}, "run_times": {"this_property": ["HSE06 single point with band energies (26 atoms, 18 k-points, bands at 5 k-points, spin-polarised): 87 s on 16 vCPUs (AMD EPYC)."]}}